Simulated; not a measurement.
{"formula": "BiSe2", "space_group": "C2/m", "property": "Seebeck coefficient against doping and temperature", "of": {"carriers": "electrons"}, "method": {"name": "Boltzmann equation at a constant relaxation time, on HSE06's bands with spin–orbit coupling, as our own script fitted them to its levels and r²SCAN's", "program": "The DFT code and BoltzTraP2 26.3.1", "known_error": "In our tests on 16 doped crystals with gaps under 1 eV in r²SCAN, it missed 66 measured coefficients by 20 μV/K in the median, and nine in ten by under 70."}, "notes": ["BoltzTraP2 interpolated the bands from 648 k-points that symmetry leaves distinct, and misses further points near the edges by about 1 meV.", "The undoped values hang on the gap, and the coefficient above all on the assumption that electrons and holes have the same relaxation time. At 300 K they hold only for a perfect crystal, since a real one's defects can outnumber so few carriers.", "Each mass is that of one parabolic band with as many electrons and the same conductivity or Seebeck coefficient. Those are of the electrons alone, and count the undoped crystal's own among them.", "The values without an axis are for grains of all orientations side by side. In so low a symmetry the axes are the conductivity's principal ones, which are found anew at each doping and temperature.", "While one sign of carrier conducts, the coefficient depends on how the relaxation time changes with energy, and not on its length. The second set of values has scattering in proportion to the density of states, which in doped crystals missed measurements by more, nearly always falling short, and sometimes had the wrong sign.", "Doping only moves the Fermi level in the static crystal's bands, which is crude at 10²¹ per cm³. Phonon drag and polarons are left out, and whether the crystal can be so doped or so heated isn't calculated.", "The remaining notes are on the crystal's structure and ground state.", "The ground state's two gaps alone don't show whether spin–orbit coupling has inverted the bands.", "Without spin–orbit coupling, the gap in r²SCAN+rVV10 of a compound of Pb, Bi or Po can be far wider than the real one, as it is in PbTe and Bi₂Te₃.", "With spin–orbit coupling a gap in r²SCAN+rVV10 is usually too narrow, unless the bands are inverted, so it needn't be nearer the real one than the gap without."], "caution": "Some of these results are doubtful; see the notes after them.", "structure": {"cell": {"a": 11.213, "b": 4.103, "c": 8.035, "beta": 107.4}, "sites": [["Bi", "4i", 0.1013, 0, 0.3275], ["Se", "4i", 0.351, 0, 0.3911], ["Se", "4i", 0.3903, 0, 0.9299]], "relaxed_in": "r²SCAN+rVV10", "starting_structure": "a calculated one from the Alexandria database"}, "values": {"net_doping_per_cm3": [1e+18, 1e+19, 1e+20, 1e+21], "seebeck_coefficient_microvolt_per_K": {"300 K": [-322, -140, -41, null], "600 K": [-349, -223, -92, null], "900 K": [-117, -242, -143, null]}, "seebeck_coefficient_with_scattering_by_density_of_states_microvolt_per_K": {"300 K": [-278, -100, -5, null], "600 K": [-341, -166, -19, null], "900 K": [-260, -202, -48, null]}, "seebeck_coefficient_by_axis_microvolt_per_K": {"best conducting": {"300 K": [-313, -130, -46, null], "600 K": [-324, -232, -105, null], "900 K": [-54, -281, -163, null]}, "second": {"300 K": [-327, -145, -31, null], "600 K": [-386, -205, -68, null], "900 K": [-236, -204, -108, null]}, "third": {"300 K": [-360, -170, -52, null], "600 K": [-303, -259, -112, null], "900 K": [16, -225, -159, null]}}, "conductivity_over_relaxation_time_1e18_per_ohm_m_s": {"300 K": [0.14, 1.3, 9.1, null], "600 K": [0.14, 1.2, 8.6, null], "900 K": [0.55, 1.1, 8.0, null]}, "conductivity_over_relaxation_time_by_axis_1e18_per_ohm_m_s": {"best conducting": {"300 K": [0.22, 1.9, 13, null], "600 K": [0.2, 1.6, 13, null], "900 K": [0.74, 1.6, 13, null]}, "second": {"300 K": [0.18, 1.7, 10, null], "600 K": [0.18, 1.6, 9.5, null], "900 K": [0.67, 1.4, 8.3, null]}, "third": {"300 K": [0.028, 0.31, 3.4, null], "600 K": [0.041, 0.33, 3.3, null], "900 K": [0.25, 0.41, 3.2, null]}}, "undoped_seebeck_coefficient_microvolt_per_K": {"300 K": -283, "600 K": -122, "900 K": -74}, "undoped_seebeck_coefficient_with_scattering_by_density_of_states_microvolt_per_K": {"300 K": -615, "600 K": -382, "900 K": -264}, "undoped_seebeck_coefficient_by_axis_microvolt_per_K": {"best conducting": {"300 K": -218, "600 K": -70, "900 K": -8}, "second": {"300 K": -506, "600 K": -267, "900 K": -202}, "third": {"300 K": 159, "600 K": 94, "900 K": 55}}, "undoped_conductivity_over_relaxation_time_1e18_per_ohm_m_s": {"300 K": 0.00024, "600 K": 0.064, "900 K": 0.52}, "undoped_conductivity_over_relaxation_time_by_axis_1e18_per_ohm_m_s": {"best conducting": {"300 K": 0.00039, "600 K": 0.094, "900 K": 0.71}, "second": {"300 K": 0.00026, "600 K": 0.072, "900 K": 0.61}, "third": {"300 K": 7.4e-05, "600 K": 0.025, "900 K": 0.25}}, "undoped_carriers_of_each_sign_per_cm3": {"300 K": 1200000000000000.0, "600 K": 3.6e+17, "900 K": 3.5e+18}, "fermi_level_above_the_conduction_band_bottom_eV": {"300 K": [-0.03, 0.04, 0.24, null], "600 K": [-0.12, 0.01, 0.22, null], "900 K": [-0.14, -0.05, 0.18, null]}, "conductivity_mass_in_electron_masses": {"300 K": [0.2, 0.21, 0.31, null], "600 K": [0.23, 0.24, 0.33, null], "900 K": [0.28, 0.28, 0.35, null]}, "seebeck_mass_in_electron_masses": {"300 K": [0.26, 0.26, 0.3, null], "600 K": [0.27, 0.27, 0.35, null], "900 K": [0.31, 0.32, 0.41, null]}, "highest_power_factor_over_relaxation_time_1e10_W_per_m_K2_s": {"300 K": 4.9, "600 K": 14, "900 K": 24}, "doping_at_that_power_factor_per_cm3": {"300 K": 4e+20, "600 K": 4e+20, "900 K": 4e+20}, "seebeck_coefficient_at_that_power_factor_microvolt_per_K": {"300 K": -43, "600 K": -71, "900 K": -95}, "with_a_coefficient_of_at_least_100_microvolt_per_K": {"highest_power_factor_over_relaxation_time_1e10_W_per_m_K2_s": {"300 K": 2.6, "600 K": 7.0, "900 K": 24}, "doping_at_that_power_factor_per_cm3": {"300 K": 9e+18, "600 K": 8e+19, "900 K": 4e+20}, "seebeck_coefficient_at_that_power_factor_microvolt_per_K": {"300 K": -151, "600 K": -100, "900 K": -101}}, "gap_of_these_bands_eV": 0.45}, "ground_state": {"method": "r²SCAN+rVV10", "program": "dft", "energy_above_hull_meV_per_atom": 37, "magnetic_order": "none"}, "notes_on_the_results": {"notes": ["The bands are r²SCAN's, corrected by a fit to HSE06's own levels at 52 k-points. Near the edges the fit misses a point that is left out of it by about 2 meV, on average.", "The bands have a gap of 0.45 eV, against a gap of 0.29 eV in r²SCAN with spin–orbit coupling. HSE06 was made self-consistent on a thin k-mesh, which can widen a narrow gap by about 0.05 eV.", "Within 0.3 eV of their bottom, the conduction bands have minima at the zone-boundary point k = (1, 0, −0.5) (one valley). Here k is in the reciprocal axes of the conventional cell. Valleys with a barrier of under 15 meV between them count as one.", "The undoped crystal's own electrons and holes change the coefficient by 10 μV/K or more up to 10¹⁸ per cm³ at 600 K and up to 10¹⁹ at 900 K, and the second set's often at heavier doping and lower temperature too. Those values hang on the gap, and on giving electrons and holes the same relaxation time.", "A null Seebeck coefficient at one doping is where the Fermi level would lie over 0.5 eV beyond the gap, which wasn't calculated.", "The highest power factor is sought among the dopings of 10¹⁷ to 10²¹ per cm³ that give the coefficient the carriers' own sign, and leave the Fermi level within 0.5 eV of the gap. At 300, 600 and 900 K its coefficient is under 100 μV/K in size, so the carriers' own conduction of heat would leave a poor thermoelectric.", "The remaining notes are on the crystal's structure and ground state.", "The crystal's relaxation moved far from the starting structure.", "The crystal's relaxation began in space group P-1 with 6 atoms in the primitive cell, and ended within 0.03 Å of the higher symmetry of space group C2/m.", "Another structure of this formula, one from the Materials Project in space group C2/m too but with its atoms arranged differently, lies 22 meV per atom below the crystal."]}, "run_times": {"this_property": ["r²SCAN single point, 2 runs (6 atoms): 9 s (64 k-points) and 16 s (216 k-points) on 4 vCPUs (AMD EPYC).", "r²SCAN single point with band energies (6 atoms, 160 k-points, bands at 371 k-points): 13 s on 16 vCPUs (AMD EPYC).", "r²SCAN single point with band energies, 4 runs (6 atoms, 160 k-points): from 15 s (bands at 45 k-points) to 19 s (bands at 15 k-points) on 4 vCPUs (AMD EPYC), summing to 71 s.", "r²SCAN+SOC single point with band energies, 8 runs (6 atoms, 120 k-points): from 12 s (bands at 14 k-points) to 58 s (bands at 110 k-points) on 16 vCPUs, summing to 3.8 min.", "Gaussian-process model of a hybrid's correction to the bands, 3 runs: 2 s each on 4 vCPUs (Intel Xeon), summing to 6 s.", "HSE06+SOC single point with band energies, 2 runs (6 atoms, 24 k-points, light settings): 58 s (bands at 17 k-points) and 89 s (bands at 21 k-points) on 16 vCPUs.", "BoltzTraP2, band interpolation and Boltzmann transport (6 atoms, 5 bands, 648 irreducible k-points): 7 s on 4 vCPUs (Intel Xeon).", "BoltzTraP2, band interpolation and search for valleys (6 atoms, 5 bands, 648 irreducible k-points): 6 s on 4 vCPUs (Intel Xeon).", "Together these used 1.8 vCPU-hours."]}}